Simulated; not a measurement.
{"formula": "MgZnV4O10", "space_group": "Amm2", "property": "magnetic ordering temperature, exchange couplings and magnons", "method": {"name": "r²SCAN+U (U = 1 eV on V) fit to collinear orders' energies, with a classical Monte Carlo", "program": "The DFT code and UppASD 6.0.2", "known_error": "On oxides and fluorides with a U it was mostly too low, and came within a quarter of the measured ordering temperature for 7 of 9 in our first test but only 1 of 11 in a second, where it gave 0.1 to 2 times the measured one, and it was far too high for a ferromagnetic iodide."}, "notes": ["These values belong to the calculated collinear order, which may well not be the real one, and another order would have others.", "The couplings are from the energies of collinear orders, with the relaxed crystal held. 24 runs were made, in cells of up to 32 atoms. The k-meshes have 24 to 48 points.", "The model leaves out anisotropy, which can hold a collinear order against a small gain.", "The Curie–Weiss temperature is much rougher than an ordering temperature, and can have the wrong sign where couplings compete.", "A coupling's neighbours are the number of such pairs that an atom of its first site has, on average.", "With the same couplings, quantum spins S would have mean-field and Curie–Weiss temperatures (S + 1)/S times as large as these classical ones.", "With a U the couplings and magnons may still be too strong. Classical spins order too low, which can hide that in the temperature.", "An element's sites are numbered as they come in the structure.", "The remaining notes are on the crystal's structure and ground state.", "r²SCAN+U can choose the wrong magnetic order, or give one to a crystal that really has none.", "A U can give moments to a compound with one d electron that really has none, as it does the metal SrVO₃, and VO₂, whose ions really pair."], "caution": "Some of these results are doubtful; see the notes after them.", "values": {"neel_temperature_K": null, "mean_field_temperature_K": null, "curie_weiss_temperature_K": 14, "model_keeps_the_order": false, "magnon_bandwidth_meV": null, "mean_spins_with_what_they_induce_μB": {"V1": 1.0, "V2": 1.0}, "chief_couplings": [{"pair": "V1–V2", "distance_Å": 3.0, "neighbours": 2, "spins": "parallel", "J_meV": 5.02}, {"pair": "V1–V2", "distance_Å": 4.58, "neighbours": 1, "spins": "parallel", "J_meV": -0.06}, {"pair": "V1–V2", "distance_Å": 5.85, "neighbours": 2, "spins": "parallel", "J_meV": -0.04}, {"pair": "V1–V2", "distance_Å": 5.91, "neighbours": 2, "spins": "opposed", "J_meV": 0.0}, {"pair": "V1–V2", "distance_Å": 5.96, "neighbours": 2, "spins": "opposed", "J_meV": 0.05}, {"pair": "V1–V1", "distance_Å": 3.37, "neighbours": 1, "spins": "opposed", "J_meV": -1.74}, {"pair": "V1–V1", "distance_Å": 3.64, "neighbours": 2, "spins": "parallel", "J_meV": -2.42}, {"pair": "V1–V1", "distance_Å": 4.96, "neighbours": 2, "spins": "opposed", "J_meV": -0.58}, {"pair": "V1–V1", "distance_Å": 5.33, "neighbours": 4, "spins": "parallel", "J_meV": 0.13}, {"pair": "V1–V1", "distance_Å": 6.31, "neighbours": 4, "spins": "opposed", "J_meV": 0.01}, {"pair": "V2–V2", "distance_Å": 3.41, "neighbours": 1, "spins": "opposed", "J_meV": -0.64}, {"pair": "V2–V2", "distance_Å": 3.64, "neighbours": 2, "spins": "parallel", "J_meV": -2.62}, {"pair": "V2–V2", "distance_Å": 4.99, "neighbours": 2, "spins": "opposed", "J_meV": -0.68}, {"pair": "V2–V2", "distance_Å": 5.33, "neighbours": 4, "spins": "parallel", "J_meV": 0.33}, {"pair": "V2–V2", "distance_Å": 6.33, "neighbours": 4, "spins": "opposed", "J_meV": 0.04}]}, "structure": {"cell": {"a": 11.125, "b": 3.639, "c": 10.029}, "sites": [["Mg", "2a", 0, 0, 0], ["Zn", "2b", 0.5, 0, 0.2128], ["V", "4c", 0.1513, 0, 0.3089], ["V", "4c", 0.3466, 0, 0.9071], ["O", "2a", 0, 0, 0.4112], ["O", "2b", 0.5, 0, 0.8049], ["O", "4c", 0.1221, 0, 0.1503], ["O", "4c", 0.1723, 0, 0.8748], ["O", "4c", 0.3243, 0, 0.3437], ["O", "4c", 0.3781, 0, 0.0654]], "relaxed_in": "r²SCAN+U (U = 1 eV on V)", "starting_structure": "a calculated one from the Materials Project"}, "ground_state": {"method": "r²SCAN+U", "program": "dft", "energy_above_hull_meV_per_atom": 25, "magnetic_order": "antiferromagnetic"}, "notes_on_the_results": {"notes": ["They are fitted to E = −Σ J e·e over pairs of unit vectors, so a positive J favours parallel spins. There are 16 couplings, out to 6.8 Å, which take in those of longer bonds. Of the couplings, 1 is too small to tell from none, and taken as none. The fit has no separate term for 2 bonds within that reach, the shortest at 5.96 Å, so their couplings are either missing or taken in by others. The fit misses the energies by 0.00 meV per spin, where those energies span 13 meV per spin.", "All of one atom's couplings add up to: V1 +8.34, V2 +7.71 meV. In such a sum each counts as positive where it favours this order. In the model, parallel spins lie 2.2 meV per spin above this order, with the structure held.", "Cooled in UppASD, the model ends in a spiral or canted state, 0.35 meV per spin below this order. That gain is 8.1% of the cooled state's energy. In that state the V1–V2 pairs at 3.00 Å that are parallel in this order have a mean cosine of +0.71, and the V2–V2 pairs at 3.64 Å that are parallel in this order have a mean cosine of 0.00.", "In a classical Monte Carlo (UppASD) the cooled state orders at 9.5 K, against 34 K in mean field. Since that state isn't the collinear order that was calculated, neither of its temperatures is given as a value.", "The remaining notes are on the crystal's structure and ground state.", "Learned potentials relaxed some other structures of this formula and put them higher, and DFT didn't calculate them, so one may still be lower."]}, "run_times": {"this_property": ["r²SCAN+U single point, 10 runs (spin-polarised): from 24 s (16 atoms, 48 k-points) to 49 s (32 atoms, 24 k-points) on 4 vCPUs (AMD EPYC), summing to 5.2 min.", "r²SCAN+U single point, 14 runs (32 atoms, spin-polarised): from 12 s (40 k-points) to 19 s (24 k-points) on 16 vCPUs (AMD EPYC), summing to 3.5 min.", "UppASD, classical Heisenberg Monte Carlo temperature scan with the model's ground state (4 spins and 44 couplings per cell, supercells of some thousands of spins): 17 s on 16 vCPUs (Intel Xeon).", "Together these used 81 vCPU-minutes."]}}